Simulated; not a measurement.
{"formula": "Ba6Sb2PCl3", "space_group": "C2/m", "property": "Bader charges", "method": {"name": "r²SCAN+rVV10, with Bader's analysis of the density", "program": "our DFT code", "known_error": "In our tests on over 100 crystals, our DFT code's and VASP's mean charges of an element differed by 0.01 e in the median, and by about 0.3 e at most, in perchlorates, where our DFT code's match a calculation with all the electrons."}, "notes": ["A Bader charge is not an oxidation state: in a salt it's usually smaller, and in an alloy it also counts how the atoms share the space.", "Our own script averages the atoms' charges, and gives any maximum of the density on a bond between two like atoms of a non-metal or metalloid to those atoms.", "The values leave out spin–orbit coupling.", "The remaining notes are on the crystal's structure and ground state.", "Without spin–orbit coupling, a narrow gap in r²SCAN+rVV10 of a compound of Sb, Te, Hg or Tl can be too wide as well as too narrow."], "structure": {"cell": {"a": 8.433, "b": 14.608, "c": 7.88, "beta": 110.92}, "sites": [["Ba", "4i", 0.2377, 0, 0.7639], ["Ba", "8j", 0.2393, 0.1585, 0.2423], ["Sb", "4g", 0, 0.3325, 0], ["P", "2a", 0, 0, 0], ["Cl", "2d", 0, 0.5, 0.5], ["Cl", "4h", 0, 0.1643, 0.5]], "relaxed_in": "r²SCAN+rVV10", "starting_structure": "a calculated one from the Alexandria database"}, "values": {"mean_charges_e": {"Ba": 1.37, "Sb": -1.83, "P": -1.9, "Cl": -0.89}, "mean_basin_volumes_Å3": {"Ba": 30.7, "Sb": 57.0, "P": 44.5, "Cl": 36.9}}, "ground_state": {"method": "r²SCAN+rVV10", "program": "our DFT code", "energy_above_hull_meV_per_atom": 59, "magnetic_order": "none"}, "run_times": {"this_property": ["Our DFT code, r²SCAN+rVV10 single point with Bader charges (12 atoms, 96 k-points): 31 s on 16 vCPUs (Intel Xeon)."]}}